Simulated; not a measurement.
{"formula": "C14H30N2O14", "space_group": "P-1", "property": "electric field gradients and quadrupole couplings", "method": {"name": "r²SCAN+rVV10", "program": "dft", "known_error": "In our tests on 74 crystals, 83 quadrupole couplings of various elements lay typically 10% from the measured ones, and within 25% four times in five, though small ones can be far off."}, "notes": ["The gradients are for atoms at rest. Vzz is the tensor's principal value of largest size. A coupling is the size of eQVzz/h, for the isotope's tabulated quadrupole moment Q (Stone, IAEA, INDC(NDS)-0833, 2021). A site's number counts its element's sites in the structure's order.", "Our tests had no ²H, and no ¹⁴N in a molecule. Where water or a CH₃, NH₃ or NH₄ group turns, a measured coupling is an average, and can be far smaller.", "The remaining notes are on the crystal's structure and ground state.", "In a crystal of molecules, the gap in r²SCAN+rVV10 was typically 35 to 45% narrower than by G₀W₀ in our tests."], "caution": "Some of these results are doubtful; see the notes after them.", "structure": {"cell": {"a": 7.254, "b": 8.195, "c": 8.304, "alpha": 96.91, "beta": 106.25, "gamma": 91.15}, "sites": [["C", "2i", 0.0246, 0.4207, 0.3251], ["C", "2i", 0.0291, 0.0618, 0.676], ["C", "2i", 0.1702, 0.9664, 0.4459], ["C", "2i", 0.2358, 0.4391, 0.3316], ["C", "2i", 0.2554, 0.3669, 0.1587], ["C", "2i", 0.3706, 0.1197, 0.7098], ["C", "2i", 0.4675, 0.3546, 0.1664], ["H", "2i", 0.0326, 0.1669, 0.7708], ["H", "2i", 0.0727, 0.9539, 0.7394], ["H", "2i", 0.099, 0.8417, 0.0043], ["H", "2i", 0.1407, 0.2063, 0.5336], ["H", "2i", 0.194, 0.4519, 0.0681], ["H", "2i", 0.2328, 0.5132, 0.7811], ["H", "2i", 0.2202, 0.856, 0.5023], ["H", "2i", 0.2377, 0.1229, 0.096], ["H", "2i", 0.2678, 1.0073, 0.3783], ["H", "2i", 0.2791, 0.5708, 0.3535], ["H", "2i", 0.3099, 0.8387, -0.004], ["H", "2i", 0.3724, 0.2197, 0.8086], ["H", "2i", 0.3821, 0.4226, 0.5668], ["H", "2i", 0.4044, 0.0055, 0.7638], ["H", "2i", 0.4723, 0.1504, 0.6424], ["O", "2i", 0.0323, 0.6703, 0.5898], ["O", "2i", 0.0874, 0.4933, 0.7805], ["O", "2i", 0.1522, 0.2126, 0.1054], ["O", "2i", 0.2294, 0.8848, 0.0649], ["O", "2i", 0.3505, 0.3534, 0.4565], ["O", "2i", 0.4282, 0.5121, 0.7775], ["O", "2i", 0.4793, 0.7797, 0.8838], ["N", "2i", 0.1756, 0.0983, 0.5879]], "relaxed_in": "r²SCAN+rVV10", "starting_structure": "a measured one from the Crystallography Open Database"}, "values": {"sites": {"C1": {"Vzz_1e21_V_per_m2": 4.13, "asymmetry": 0.68}, "C2": {"Vzz_1e21_V_per_m2": 3.69, "asymmetry": 0.38}, "C3": {"Vzz_1e21_V_per_m2": 3.63, "asymmetry": 0.37}, "C4": {"Vzz_1e21_V_per_m2": 3.05, "asymmetry": 0.29}, "C5": {"Vzz_1e21_V_per_m2": 3.36, "asymmetry": 0.49}, "C6": {"Vzz_1e21_V_per_m2": 4.26, "asymmetry": 0.08}, "C7": {"Vzz_1e21_V_per_m2": 3.92, "asymmetry": 0.37}, "H1": {"Vzz_1e21_V_per_m2": 2.65, "asymmetry": 0.08, "isotope": "2H", "quadrupole_coupling_size_MHz": 0.183, "highest_NQR_line_MHz": 0.141}, "H2": {"Vzz_1e21_V_per_m2": 2.63, "asymmetry": 0.08, "isotope": "2H", "quadrupole_coupling_size_MHz": 0.182, "highest_NQR_line_MHz": 0.14}, "H3": {"Vzz_1e21_V_per_m2": 3.65, "asymmetry": 0.12, "isotope": "2H", "quadrupole_coupling_size_MHz": 0.252, "highest_NQR_line_MHz": 0.197}, "H4": {"Vzz_1e21_V_per_m2": 2.29, "asymmetry": 0.05, "isotope": "2H", "quadrupole_coupling_size_MHz": 0.158, "highest_NQR_line_MHz": 0.121}, "H5": {"Vzz_1e21_V_per_m2": 2.57, "asymmetry": 0.05, "isotope": "2H", "quadrupole_coupling_size_MHz": 0.178, "highest_NQR_line_MHz": 0.135}, "H6": {"Vzz_1e21_V_per_m2": 1.22, "asymmetry": 0.16, "isotope": "2H", "quadrupole_coupling_size_MHz": 0.084, "highest_NQR_line_MHz": 0.066}, "H7": {"Vzz_1e21_V_per_m2": 2.6, "asymmetry": 0.08, "isotope": "2H", "quadrupole_coupling_size_MHz": 0.18, "highest_NQR_line_MHz": 0.139}, "H8": {"Vzz_1e21_V_per_m2": 3.44, "asymmetry": 0.12, "isotope": "2H", "quadrupole_coupling_size_MHz": 0.238, "highest_NQR_line_MHz": 0.185}, "H9": {"Vzz_1e21_V_per_m2": 2.68, "asymmetry": 0.04, "isotope": "2H", "quadrupole_coupling_size_MHz": 0.185, "highest_NQR_line_MHz": 0.141}, "H10": {"Vzz_1e21_V_per_m2": 2.63, "asymmetry": 0.06, "isotope": "2H", "quadrupole_coupling_size_MHz": 0.182, "highest_NQR_line_MHz": 0.139}, "H11": {"Vzz_1e21_V_per_m2": 3.54, "asymmetry": 0.12, "isotope": "2H", "quadrupole_coupling_size_MHz": 0.245, "highest_NQR_line_MHz": 0.191}, "H12": {"Vzz_1e21_V_per_m2": 2.77, "asymmetry": 0.1, "isotope": "2H", "quadrupole_coupling_size_MHz": 0.191, "highest_NQR_line_MHz": 0.148}, "H13": {"Vzz_1e21_V_per_m2": 3.29, "asymmetry": 0.15, "isotope": "2H", "quadrupole_coupling_size_MHz": 0.227, "highest_NQR_line_MHz": 0.179}, "H14": {"Vzz_1e21_V_per_m2": 2.61, "asymmetry": 0.08, "isotope": "2H", "quadrupole_coupling_size_MHz": 0.18, "highest_NQR_line_MHz": 0.139}, "H15": {"Vzz_1e21_V_per_m2": 2.83, "asymmetry": 0.06, "isotope": "2H", "quadrupole_coupling_size_MHz": 0.195, "highest_NQR_line_MHz": 0.15}, "O1": {"Vzz_1e21_V_per_m2": -13.2, "asymmetry": 0.26, "isotope": "17O", "quadrupole_coupling_size_MHz": 8.19, "highest_NQR_line_MHz": 2.43}, "O2": {"Vzz_1e21_V_per_m2": 11.5, "asymmetry": 0.04, "isotope": "17O", "quadrupole_coupling_size_MHz": 7.14, "highest_NQR_line_MHz": 2.14}, "O3": {"Vzz_1e21_V_per_m2": -16.1, "asymmetry": 1.0, "isotope": "17O", "quadrupole_coupling_size_MHz": 10.0, "highest_NQR_line_MHz": 2.65}, "O4": {"Vzz_1e21_V_per_m2": -13.2, "asymmetry": 0.83, "isotope": "17O", "quadrupole_coupling_size_MHz": 8.19, "highest_NQR_line_MHz": 2.23}, "O5": {"Vzz_1e21_V_per_m2": 16.1, "asymmetry": 1.0, "isotope": "17O", "quadrupole_coupling_size_MHz": 9.95, "highest_NQR_line_MHz": 2.63}, "O6": {"Vzz_1e21_V_per_m2": 10.6, "asymmetry": 0.98, "isotope": "17O", "quadrupole_coupling_size_MHz": 6.55, "highest_NQR_line_MHz": 1.74}, "O7": {"Vzz_1e21_V_per_m2": -13.3, "asymmetry": 0.29, "isotope": "17O", "quadrupole_coupling_size_MHz": 8.25, "highest_NQR_line_MHz": 2.44}, "N": {"Vzz_1e21_V_per_m2": -2.79, "asymmetry": 0.16, "Vzz_axis": "towards a neighbouring H", "isotope": "14N", "quadrupole_coupling_size_MHz": 1.38, "highest_NQR_line_MHz": 1.09}}}, "ground_state": {"method": "r²SCAN+rVV10", "program": "dft", "energy_above_hull_meV_per_atom": 148, "magnetic_order": "none"}, "notes_on_the_results": {"notes": ["By Löwdin's projections, N's p orbital along the axis of Vzz holds 1.37 electrons, and the two across it 1.22 each on average. These counts move charge from anions to cations, so they compare only between sites with like neighbours, and to about 0.03 electron. In our tests an imbalance of under 0.2 electron followed the gradient poorly.", "Where the asymmetry is near 1, Vzz's sign and axis say little."]}, "run_times": {"this_property": ["r²SCAN+rVV10 single point with electric field gradients (60 atoms, 96 k-points): 22 s on 16 vCPUs (AMD EPYC).", "r²SCAN+rVV10 single point (60 atoms, 96 k-points): 33 s on 16 vCPUs (AMD EPYC).", "Together these used 15 vCPU-minutes."]}}